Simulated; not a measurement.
{"formula": "Cs3As", "space_group": "P6_3cm", "property": "the gap's shift by zero-point motion and by warming, and its slope", "method": {"name": "the gap with temperature, starting from the crystal as relaxed in r²SCAN+rVV10", "program": "ABINIT 10.8.3; the learned potential PET-OMAD; the learned potential PET-MAD", "settings": {"functional": "PBEsol"}, "run_in": "PBEsol", "in_general": "Second-order perturbation theory (Allen, Heine and Cardona, non-adiabatic) shifts the ground state's band edges by PBEsol's or r²SCAN's harmonic phonons, corrected for long polar waves. Thermal expansion comes from a learned potential, which relaxes the crystal itself, and its effect from the ground state's method. Anharmonicity, spin–orbit coupling and excitons are omitted. PBE's zero-point shifts mostly lie within 25% of measured ones (Miglio and others, 2020), and slopes are usually too gentle. A run that names no functional takes r²SCAN where the tool allows that for the crystal, and otherwise PBEsol. In our tests on 15 crystals, r²SCAN's zero-point shifts were 40% over measured ones at the median. PBEsol's shifts are ABINIT's or Quantum ESPRESSO 7.5's, with our own pseudopotentials. r²SCAN's are VASP's, from displaced supercells. Our scripts join the sums and work out α, the expansion, supercells' force constants and, outside ABINIT, the longest waves."}, "values": {"zero-point_shift_of_the_gap_in_meV": null, "shift_of_the_gap_at_300_K_from_the_static_crystal's_in_meV": null, "change_of_the_gap_with_temperature_near_300_K_in_meV/K": null, "change_of_the_gap_with_temperature_near_300_K_at_a_fixed_lattice_in_meV/K": null, "zero-point_shift_of_the_gap_at_a_fixed_lattice_in_meV": null, "shift_of_the_gap_at_300_K_at_a_fixed_lattice_in_meV": null, "band_gap_at_300_K_in_eV": null, "Fröhlich_coupling_α_of_the_more_strongly_coupled_carrier": null, "electronic_permittivity_in_PBEsol": null, "static_permittivity_in_PBEsol": null, "mean_energy_of_the_polar_phonons_in_PBEsol_in_meV": null}, "structure": {"cell": {"a": 10.652, "c": 11.097}, "sites": [["Cs", "2a", 0, 0, 0], ["Cs", "4b", "1/3", "2/3", 0.1554], ["Cs", "6c", 0.29, 0, 0.2556], ["Cs", "6c", 0.3705, 0, 0.926], ["As", "6c", 0.3271, 0, 0.5894]], "relaxed_in": "r²SCAN+rVV10", "starting_structure": "a measured one from the Crystallography Open Database"}, "notes_on_the_results": {"notes": ["The gap with temperature, by the non-adiabatic theory of Allen, Heine and Cardona in ABINIT, with PBEsol's electrons and harmonic phonons in the ground state's own cell: no result. In PBEsol its gap is only 0.03 eV, which is too little for this theory."]}, "run_times": {"this_calculation": ["ABINIT, PBEsol DFPT Allen–Heine–Cardona gap renormalisation with its ground state and phonons, unfinished (24 atoms, 32 k-points, 2×2×2 q-mesh): 21 min on 60 vCPUs (Intel Xeon).", "The learned potential PET-OMAD, relaxation, and quasi-harmonic phonons in supercells (24-atom unit cell): 2.9 min on 4 vCPUs (AMD EPYC).", "The learned potential PET-MAD, relaxation, and quasi-harmonic phonons in supercells (24-atom unit cell): 3.7 min on 4 vCPUs (AMD EPYC).", "Together these used 21 vCPU-hours."]}}